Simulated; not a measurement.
{"formula": "NpO2Cl2", "space_group": "Pnma", "property": "magnetic ordering temperature, exchange couplings and magnons", "method": {"name": "r²SCAN+U (U = 1 eV on Np) fit to collinear orders' energies, with a classical Monte Carlo", "program": "The DFT code and UppASD 6.0.2", "known_error": "Our tests had too few crystals with such spins to give its error."}, "notes": ["The couplings are from the energies of collinear orders, with the relaxed crystal held. 20 runs were made, in cells of up to 40 atoms. The k-meshes have 12 to 24 points.", "The Curie–Weiss temperature is much rougher than an ordering temperature, and can have the wrong sign where couplings compete.", "With the same couplings, quantum spins S would have mean-field and Curie–Weiss temperatures (S + 1)/S times as large as these classical ones.", "With a U the couplings and magnons may still be too strong. Classical spins order too low, which can hide that in the temperature.", "The remaining notes are on the crystal's structure and ground state.", "The ground state's moments on neptunium are the spins alone, without the orbital moments that spin–orbit coupling brings. The real moments on neptunium, and their order, may be quite different, or they may vanish.", "With spin–orbit coupling a gap in r²SCAN+U is usually too narrow, so it needn't be nearer the real one than the gap without.", "r²SCAN+U can choose the wrong magnetic order, or give one to a crystal that really has none."], "caution": "Some of these results are doubtful; see the notes after them.", "structure": {"cell": {"a": 5.806, "b": 8.402, "c": 8.805}, "sites": [["Np", "4c", 0.0747, 0.25, 0.0724], ["O", "4c", 0.3038, 0.25, 0.9484], ["O", "4c", 0.3442, 0.25, 0.2926], ["Cl", "8d", 0.178, 0.5585, 0.1266]], "relaxed_in": "r²SCAN+U (U = 1 eV on Np)", "starting_structure": "a guess, made by putting other elements into another crystal's structure, and relaxing or resizing it with learned potentials"}, "values": {"neel_temperature_K": null}, "ground_state": {"method": "r²SCAN+U", "program": "dft", "energy_above_hull_meV_per_atom": 0, "magnetic_order": "antiferromagnetic"}, "notes_on_the_results": {"notes": ["Because of the f moments of Np, none of the figures below is given as a value.", "They are fitted to E = −Σ J e·e over pairs of unit vectors, so a positive J favours parallel spins. There are 9 couplings, out to 8.7 Å, which take in those of longer bonds. Of the couplings, 3 are too small to tell from none, and taken as none. The fit has no separate term for one bond within that reach, at 7.99 Å, so its coupling is either missing or taken in by others. The fit misses the energies by 0.00 meV per spin, where those energies span 2.1 meV per spin. The spins are Np 1.0 μB, by the orders' net moments. Spin–orbit coupling is left out, and the functional describes the f moments of Np badly, so what follows may be far from the truth.", "The chief couplings in meV, each with the first atom's number of such neighbours and how their spins lie: Np–Np −0.56 (2 at 4.27 Å, opposed), −0.47 (2 at 4.47 Å, opposed), 0.00 (2 at 6.38 Å, opposed), 0.00 (4 at 6.42 Å, parallel), −0.01 (4 at 7.16 Å, parallel), −0.12 (2 at 8.40 Å, parallel).", "All of one atom's couplings add up to: Np +1.80 meV. In such a sum each counts as positive where it favours this order. In the model, parallel spins lie 2.1 meV per spin above this order, with the structure held.", "This order isn't quite stable in the model, but cooling it in UppASD finds nothing that is lower by a thousandth of its energy.", "In a classical Monte Carlo (UppASD) it orders at 3.6 K, against 7.0 K in mean field. In one direction its order has next to no stiffness, since its layers or chains are hardly coupled or since couplings cancel, and a lone layer or chain of such spins never quite orders. So the Monte Carlo's figure is only an estimate: the temperature at which the order spreads across the finite sample that was simulated, or across one of its layers. Whether and where the real crystal orders would depend on its anisotropy and on quantum fluctuations, which are left out. The Curie–Weiss temperature is −9.0 K for these classical spins.", "Magnons, by UppASD's linear spin-wave theory without anisotropy: their band is 4.0 meV wide, and long waves travel at 1.4 km/s in the fastest direction. The long waves' speed in the slowest direction couldn't be settled."]}, "run_times": {"this_property": ["r²SCAN+U single point, 4 runs (20 atoms, 24 k-points, spin-polarised): 1.7 to 2.4 min each on 4 vCPUs (Intel Xeon), summing to 8.0 min.", "r²SCAN+U single point, 16 runs (40 atoms, spin-polarised): from 35 s (18 k-points) to 2.2 min (12 k-points) on 16 vCPUs, summing to 16 min.", "UppASD, classical Heisenberg Monte Carlo temperature scan with the model's ground state and spin waves (4 spins and 32 couplings per cell, supercells of some thousands of spins): 54 s on 16 vCPUs (AMD EPYC).", "Together these used 5.0 vCPU-hours."]}}